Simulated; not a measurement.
{"formula": "La3Ta2P2N4", "space_group": "I4/mmm", "property": "relaxed structure and formation energy", "method": {"name": "r²SCAN", "program": "dft", "known_error": "On compounds other than oxides and halides in our tests, it missed measured formation enthalpies by 0.06 eV per atom and volumes by 1.6% on average. Its competing phases and elements may have used any of our builds. Put on one zero, their energies agreed within 0.13 meV per atom in nine of ten, but about one magnetic run in fifty ended in another state."}, "notes": ["A learned potential took the relaxation's first steps, and DFT finished it. No distortion of lower symmetry was looked for, except any that an order of spins or orbitals brings, so the crystal may be unstable against one.", "The values with spin–orbit coupling rest on a further run, with no atom moved. All the others leave it out.", "The hull is built from a list of measured and predicted phases of these elements, in the same method. Most of those were relaxed by a learned potential and then loosely by DFT, which in a few left the potential's cell as it was.", "In our tests the cohesive energies of 22 transition metals missed by 0.4 eV per atom on average, and a compound carries its elements' errors in proportion.", "The states at the Fermi level are averaged over about 0.1 eV.", "A label such as La1 counts that element's sites, in the structure's order.", "Our list of phases has no other structure of this formula, so none was compared."], "structure": {"cell": {"a": 4.141, "c": 22.26}, "sites": [["La", "2a", 0, 0, 0], ["La", "4e", 0, 0, 0.1653], ["Ta", "4e", 0, 0, 0.413], ["P", "4e", 0, 0, 0.3041], ["N", "8g", 0, 0.5, 0.0767]], "relaxed_in": "r²SCAN", "before_relaxation": {"source": "a calculated one, made by putting other elements into a structure from the Materials Project or the Crystallography Open Database and relaxing it with the learned potential PET-OMat", "space_group": "I4/mmm", "cell": {"a": 4.152, "c": 22.138}, "sites": [["La", "2a", 0, 0, 0], ["La", "4e", 0, 0, 0.1657], ["Ta", "4e", 0, 0, 0.4125], ["P", "4e", 0, 0, 0.3028], ["N", "8g", 0, 0.5, 0.0771]]}}, "values": {"formation_energy_eV_per_atom": -1.552, "energy_above_hull_meV_per_atom": 50, "cohesive_energy_eV_per_atom": 6.43, "band_gap_eV": 0.0, "states_at_fermi_level_per_eV_per_atom": 0.15, "unenhanced_sommerfeld_coefficient_mJ_per_K2_per_mol_of_atoms": 0.36, "density_g_per_cm3": 7.8, "volume_Å3_per_atom": 17.35, "magnetic_order": "none", "formation_energy_with_spin_orbit_eV_per_atom": -1.551, "band_gap_with_spin_orbit_eV": 0.0, "states_at_fermi_level_with_spin_orbit_per_eV_per_atom": 0.16, "dimensions_of_bonding": 3, "is_polar": false, "nearest_neighbours_Å": {"Ta–N": 2.08, "Ta–P": 2.43, "La–N": 2.68}, "neighbours": {"La1": "8 N at 2.68 Å [LaN₈ cube]", "La2": "4 N at 2.86 Å and 5 P (4 at 3.01 and 1 at 3.09 Å)", "Ta": "4 N at 2.08 Å and 1 P at 2.43 Å [TaN₄P square pyramid]", "P": "1 Ta at 2.43 Å and 5 La (4 at 3.01 and 1 at 3.09 Å)", "N": "2 Ta at 2.08 Å (167° apart) and 4 La (2 at 2.68 and 2 at 2.86 Å)"}, "shortest_distances_of_other_pairs_Å": {"La–Ta": 3.41, "La–La": 3.68, "Ta–Ta": 3.87}, "lowest_mixture_of_other_formulas": [{"formula": "LaP", "space_group": "Fm-3m", "share_of_atoms": 0.364, "formation_energy_eV_per_atom": -1.823, "structure_is_from": "the Materials Project"}, {"formula": "La3Ta2N6", "space_group": "I4/mmm", "share_of_atoms": 0.333, "formation_energy_eV_per_atom": -1.643, "structure_is_from": "the Materials Project"}, {"formula": "Ta3N5", "space_group": "Cmcm", "share_of_atoms": 0.242, "formation_energy_eV_per_atom": -1.274, "structure_is_from": "the Materials Project"}, {"formula": "TaN", "space_group": "P-62m", "share_of_atoms": 0.061, "formation_energy_eV_per_atom": -1.359, "structure_is_from": "the Materials Project"}], "energy_above_that_mixture_meV_per_atom": 50}, "notes_on_the_results": {"notes": ["Through its 8 N, La1 shares faces with 2 La, edges with 4 La and 8 Ta, and corners with 8 La. Through its 5 P and 4 N, La2 shares faces with 5 La and 4 Ta, edges with 4 La, and corners with 8 La and 1 Ta. Through its 1 P and 4 N, Ta shares faces with 4 La, edges with 4 La, and corners with 1 La and 4 Ta (Ta–N–Ta 167°).", "The formation energy is relative to double hcp La, bcc Ta, black P (measured enthalpies usually start from red P or else from white P, which lies higher) and N₂ molecules.", "No lower state came from starting with parallel spins."]}, "run_times": {"relaxation_and_ground_state": ["r²SCAN single point, 5 runs (11 atoms): from 4 s (243 k-points, light settings) to 20 s (576 k-points) on 4 vCPUs (AMD EPYC), summing to 54 s.", "r²SCAN relaxation (11 atoms, 243 k-points, 5 steps): 8 s on 16 vCPUs (AMD EPYC).", "r²SCAN single point with band energies (11 atoms, 256 k-points, bands at 106 k-points): 11 s on 16 vCPUs (AMD EPYC).", "r²SCAN single point with density of states (11 atoms, 147 k-points, 1,176-point k-mesh for the density of states): 10 s on 16 vCPUs (AMD EPYC).", "r²SCAN+SOC single point with density of states (11 atoms, 147 k-points, 1,176-point k-mesh for the density of states): 24 s on 16 vCPUs (AMD EPYC).", "Together these used 18 vCPU-minutes."]}}